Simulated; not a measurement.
{"formula": "YSi2", "space_group": "P6/mmm", "property": "relaxed structure and ground state", "method": {"name": "vdW-DF2", "program": "VASP 6.6.1", "in_general": "The crystal is relaxed with density functional theory in VASP, a plane-wave PAW code, using vdW-DF2, a nonlocal van der Waals functional, with spin. DFT starts from a learned potential's guess (PET-MAD or PET-OMat) where that lies near the starting structure, and from the starting structure too where the guess goes far. A few collinear magnetic orders are tried wherever a moment survives, and the relaxation keeps the starting symmetry unless such an order lowers it. All this is at 0 K, for perfectly ordered crystals, without zero-point energy, spin–orbit coupling or a Hubbard U. VASP gives the energies, forces and stresses, and our own optimiser moves the atoms and the cell, with the stress corrected for the finite cutoff.", "caveats": ["The real crystal lacks some of its Si. This is the ideal structure, with none missing."]}, "values": {"volume_Å3_per_atom": 20.6, "density_g_per_cm3": 3.9, "formation_energy_eV_per_atom": -0.254, "band_gap_eV": 0.0, "magnetic_order": "none"}, "structure": {"cell": {"a": 4.191, "c": 4.061}, "sites": [["Y", "1a", 0, 0, 0], ["Si", "2d", "1/3", "2/3", 0.5]], "relaxed_in": "vdW-DF2", "starting_structure": "a calculated one from the Materials Project", "before_relaxation": {"space_group": "P6/mmm", "cell": {"a": 4.075, "c": 3.99}, "sites": [["Y", "1a", 0, 0, 0], ["Si", "2d", "1/3", "2/3", 0.5]]}}, "notes_on_the_results": {"notes": ["Relaxed YSi₂: space group P6/mmm, 3 atoms in the primitive cell, 20.60 Å³ per atom, 3.90 g/cm³", "Neighbours: Y has 12 Si at 3.16 Å. Si has 3 Si at 2.42 Å and 6 Y at 3.16 Å.", "Formation energy: −0.254 eV per atom, from hcp Y (space group P6_3/mmc) and Si (space group Fd-3m).", "Magnetism: no moments. No lower state came from starting with parallel spins.", "Band gap (vdW-DF2): none, so it is a metal. The density of states at the Fermi level, averaged over about 0.1 eV, is 0.70 per eV per atom."]}, "run_times": {"this_calculation": ["VASP, vdW-DF2 single point, 3 runs (3 atoms, light settings): from 13 s (8×8×8 k-mesh) to 34 s (8×8×8 k-mesh, spin-polarised) on 16 vCPUs (AMD EPYC), summing to 61 s.", "The learned potential PET-OMat, finite-difference Hessian to precondition DFT's relaxation, 2 runs (3 atoms): 6 to 8 s each on 4 vCPUs (Intel Xeon).", "VASP, vdW-DF2 relaxation, 2 runs (3 atoms): 48 s (392 k-points, 3 steps) and 93 s (13×13×13 k-mesh, 4 steps) on 16 vCPUs (AMD EPYC).", "VASP, vdW-DF2 single point with band energies (3 atoms, 10×10×10 k-mesh, bands at 171 k-points): 32 s on 16 vCPUs (AMD EPYC).", "Together these used 63 vCPU-minutes."]}}